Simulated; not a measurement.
{"formula": "Ti6GeTe2", "space_group": "P-62m", "property": "magnetic moments under pressure", "method": {"name": "r²SCAN, from cells of slightly less and more volume with the shape and atoms relaxed, at 0 K", "program": "dft", "known_error": "In our tests of r²SCAN on three strongly magnetic metals, the net moment's fall with pressure was within 12% of the measured one in two of them, but three times too small in YFe₂, and in 29 crystals whose d ln m/d ln V was 1 or more, another meta-GGA found no magnetic order in half, and typically differed by a factor of two in the rest."}, "notes": ["The values leave out spin–orbit coupling.", "The remaining notes are on the crystal's structure and ground state.", "r²SCAN can give a metal moments that are too large, or that the real one lacks, and can choose the wrong order."], "structure": {"cell": {"a": 7.123, "c": 3.681}, "sites": [["Ti", "3f", 0.3832, 0, 0], ["Ti", "3g", 0.7561, 0, 0.5], ["Ge", "1a", 0, 0, 0], ["Te", "2d", "1/3", "2/3", 0.5]], "relaxed_in": "r²SCAN", "starting_structure": "a guess, made by putting other elements into another crystal's structure, and relaxing or resizing it with learned potentials"}, "values": {"log_moment_slope_with_log_volume": 1.86, "hydrostatic_bulk_modulus_GPa": 118}, "ground_state": {"method": "r²SCAN", "program": "dft", "energy_above_hull_meV_per_atom": 52, "magnetic_order": "ferromagnetic"}, "notes_on_the_results": {"notes": ["With 2% less and more volume (steps of 0.02 in ln V), and the shape and atoms relaxed, in the same magnetic order, the pressure changes by +2.48 and −2.26 GPa, which is a bulk modulus of 118 GPa. Each 1% of volume changes a by 0.31% and c by 0.38%.", "The integral of the spin density's size, which is 0.29 μB per atom, changes by −3.62% when squeezed and by +3.82% when stretched, so d ln m/d ln V is 1.86. The net moment changes by −0.090 and +0.094 μB per formula unit."]}, "run_times": {"this_property": ["r²SCAN relaxation in a fixed cell, 5 runs (9 atoms, 686 k-points, spin-polarised): from 13 s (2 steps) to 58 s (4 steps) on 16 vCPUs, summing to 2.4 min."]}}